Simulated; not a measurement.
{"formula": "FePtO4", "space_group": "I4_1md", "property": "plasma frequency and Fermi velocity", "method": {"name": "r²SCAN+U (U = 2.5 eV on Fe)", "program": "The DFT code and BoltzTraP2 26.3.1", "known_error": "In our tests on 28 metals, its plasma frequencies missed the measured ones by 13% in the median and were mostly too high, most of all in the magnets Fe and FeSn, at 1.7 and 2.6 times the measured."}, "notes": ["BoltzTraP2 interpolated the bands from 729 irreducible k-points. The sums over the Fermi surface are at 300 K, without spin–orbit coupling, averaged over magnetic domains. The plasma frequency is Drude's, unscreened. All electrons are taken to have one mean free path λ, which isn't calculated. Correlations that make electrons heavier are left out.", "These figures depend on the U, and this method can leave a real Mott insulator metallic.", "These are the figures of the magnetic order that is given, and can change much with that order.", "The remaining notes are on the crystal's structure and ground state.", "The magnetic orders were compared without spin–orbit coupling, which is strong on Pt, and can change which is lowest.", "r²SCAN+U can choose the wrong magnetic order, or give one to a crystal that really has none."], "caution": "Some of these results are doubtful; see the notes after them.", "structure": {"cell": {"a": 6.414, "c": 6.243}, "sites": [["Fe", "4a", 0, 0, 0], ["Pt", "4a", 0, 0, 0.483], ["O", "8b", 0, 0.1948, 0.7369], ["O", "8b", 0, 0.1955, 0.242]], "relaxed_in": "r²SCAN+U (U = 2.5 eV on Fe)", "starting_structure": "a calculated one from the Alexandria database"}, "values": {"plasma_frequency_eV": 1.07, "rms_fermi_velocity_1e5_m_per_s": 1.45, "resistivity_times_mean_free_path_1e-16_ohm_m2": 69.4, "lowest_plasma_frequency_eV": 0.79, "highest_plasma_frequency_eV": 1.19, "resistivity_times_mean_free_path_along_best_axis_1e-16_ohm_m2": 57.8, "resistivity_times_mean_free_path_along_worst_axis_1e-16_ohm_m2": 116, "spin_polarisation_of_current_percent": -99}, "ground_state": {"method": "r²SCAN+U", "program": "dft", "energy_above_hull_meV_per_atom": 30, "magnetic_order": "ferrimagnetic"}, "notes_on_the_results": {"notes": ["The plasma frequency is 1.19 eV in the ab plane and 0.79 along c, with a root mean square of 1.07.", "The resistivity times λ is 57.8 × 10⁻¹⁶ Ω m² in the ab plane and 116 along c, with a harmonic mean of 69.4.", "The mean plasma frequency is 0.08 eV for the majority spin and 1.07 eV for the minority spin, which add in squares. In these sums the two spins have 0.01 and 0.21 states per eV and atom, with root-mean-square velocities of 0.58 and 1.48 × 10⁵ m/s. With one relaxation time, the current's spin polarisation is 99%, in favour of the minority spin.", "In this method it has few carriers, whose number rests on a slight overlap of the bands, so these figures are only rough.", "The remaining notes are on the crystal's structure and ground state.", "The crystal comes out as a metal with its U, which suits insulators: a U favours moments, and an order of charges or orbitals that would open a gap can be missed."]}, "run_times": {"this_property": ["r²SCAN+U single point with band energies, 5 runs (12 atoms, 9×9×9 k-mesh, spin-polarised): from 28 s (bands at 102 k-points) to 61 s (bands at 729 k-points) on 16 vCPUs (AMD EPYC), summing to 3.7 min.", "BoltzTraP2, band interpolation and Boltzmann transport, 3 runs (12 atoms, 9 bands): from 6 s (102 irreducible k-points) to 11 s (729 irreducible k-points) on 4 vCPUs (AMD EPYC), summing to 23 s.", "Together these used 60 vCPU-minutes."]}}